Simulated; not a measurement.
{"formula": "C8H9N3O2S2", "space_group": "P-1", "property": "electric field gradients and quadrupole couplings", "method": {"name": "r²SCAN+rVV10", "program": "dft", "known_error": "In our tests on 74 crystals, 83 quadrupole couplings of various elements lay typically 10% from the measured ones, and within 25% four times in five, though small ones can be far off."}, "notes": ["The gradients are for atoms at rest. Vzz is the tensor's principal value of largest size. A coupling is the size of eQVzz/h, for the isotope's tabulated quadrupole moment Q (Stone, IAEA, INDC(NDS)-0833, 2021). A site's number counts its element's sites in the structure's order.", "Our tests had no ²H, and no ¹⁴N in a molecule. Where water or a CH₃, NH₃ or NH₄ group turns, a measured coupling is an average, and can be far smaller.", "The remaining notes are on the crystal's structure and ground state.", "In a crystal of molecules, the gap in r²SCAN+rVV10 was typically 35 to 45% narrower than by G₀W₀ in our tests."], "caution": "Some of these results are doubtful; see the notes after them.", "values": {"sites": {"C1": {"Vzz_1e21_V_per_m2": 2.83, "asymmetry": 0.03}, "C2": {"Vzz_1e21_V_per_m2": 2.33, "asymmetry": 0.35}, "C3": {"Vzz_1e21_V_per_m2": -1.17, "asymmetry": 0.1}, "C4": {"Vzz_1e21_V_per_m2": 3.24, "asymmetry": 0.41}, "C5": {"Vzz_1e21_V_per_m2": -3.16, "asymmetry": 0.69}, "C6": {"Vzz_1e21_V_per_m2": 2.67, "asymmetry": 0.25}, "C7": {"Vzz_1e21_V_per_m2": -3.35, "asymmetry": 0.42}, "C8": {"Vzz_1e21_V_per_m2": 4.25, "asymmetry": 0.06}, "H1": {"Vzz_1e21_V_per_m2": 2.82, "asymmetry": 0.04, "isotope": "2H", "quadrupole_coupling_size_MHz": 0.195, "highest_NQR_line_MHz": 0.148}, "H2": {"Vzz_1e21_V_per_m2": 2.82, "asymmetry": 0.03, "isotope": "2H", "quadrupole_coupling_size_MHz": 0.195, "highest_NQR_line_MHz": 0.148}, "H3": {"Vzz_1e21_V_per_m2": 2.79, "asymmetry": 0.11, "isotope": "2H", "quadrupole_coupling_size_MHz": 0.193, "highest_NQR_line_MHz": 0.15}, "H4": {"Vzz_1e21_V_per_m2": 2.7, "asymmetry": 0.1, "isotope": "2H", "quadrupole_coupling_size_MHz": 0.187, "highest_NQR_line_MHz": 0.144}, "H5": {"Vzz_1e21_V_per_m2": 2.75, "asymmetry": 0.04, "isotope": "2H", "quadrupole_coupling_size_MHz": 0.19, "highest_NQR_line_MHz": 0.144}, "H6": {"Vzz_1e21_V_per_m2": 2.9, "asymmetry": 0.07, "isotope": "2H", "quadrupole_coupling_size_MHz": 0.2, "highest_NQR_line_MHz": 0.153}, "H7": {"Vzz_1e21_V_per_m2": 2.68, "asymmetry": 0.11, "isotope": "2H", "quadrupole_coupling_size_MHz": 0.185, "highest_NQR_line_MHz": 0.144}, "H8": {"Vzz_1e21_V_per_m2": 2.69, "asymmetry": 0.09, "isotope": "2H", "quadrupole_coupling_size_MHz": 0.186, "highest_NQR_line_MHz": 0.144}, "H9": {"Vzz_1e21_V_per_m2": 2.71, "asymmetry": 0.06, "isotope": "2H", "quadrupole_coupling_size_MHz": 0.188, "highest_NQR_line_MHz": 0.143}, "O1": {"Vzz_1e21_V_per_m2": 12.0, "asymmetry": 0.17, "isotope": "17O", "quadrupole_coupling_size_MHz": 7.4, "highest_NQR_line_MHz": 2.21}, "O2": {"Vzz_1e21_V_per_m2": 12.0, "asymmetry": 0.18, "isotope": "17O", "quadrupole_coupling_size_MHz": 7.42, "highest_NQR_line_MHz": 2.21}, "N1": {"Vzz_1e21_V_per_m2": 6.77, "asymmetry": 0.39, "Vzz_axis": "at 37° to its shortest bond (to C)", "isotope": "14N", "quadrupole_coupling_size_MHz": 3.34, "highest_NQR_line_MHz": 2.84}, "N2": {"Vzz_1e21_V_per_m2": -6.62, "asymmetry": 0.69, "Vzz_axis": "at 59° to its shortest bond (to C)", "isotope": "14N", "quadrupole_coupling_size_MHz": 3.27, "highest_NQR_line_MHz": 3.02}, "N3": {"Vzz_1e21_V_per_m2": -3.77, "asymmetry": 0.07, "Vzz_axis": "at 88° to its shortest bond (to C)", "isotope": "14N", "quadrupole_coupling_size_MHz": 1.86, "highest_NQR_line_MHz": 1.43}, "S1": {"Vzz_1e21_V_per_m2": -20.4, "asymmetry": 0.91, "isotope": "33S", "quadrupole_coupling_size_MHz": 34.3, "highest_NQR_line_MHz": 19.4}, "S2": {"Vzz_1e21_V_per_m2": 2.12, "asymmetry": 0.34, "isotope": "33S", "quadrupole_coupling_size_MHz": 3.55, "highest_NQR_line_MHz": 1.81}}}, "structure": {"cell": {"a": 7.182, "b": 8.066, "c": 8.385, "alpha": 82.89, "beta": 81.84, "gamma": 82.94}, "sites": [["C", "2i", 0.138, 0.2514, 0.0644], ["C", "2i", 0.2017, 0.4143, 0.3239], ["C", "2i", 0.2693, 0.7028, 0.4492], ["C", "2i", 0.2685, 0.5401, 0.5369], ["C", "2i", 0.2936, 0.8394, 0.5237], ["C", "2i", 0.3035, 0.53, 0.7004], ["C", "2i", 0.3304, 0.669, 0.7672], ["C", "2i", 0.3419, 0.9708, 0.7603], ["H", "2i", 0.0445, 0.3647, 0.0363], ["H", "2i", 0.0761, 0.1429, 0.0382], ["H", "2i", 0.243, 0.9706, 0.8712], ["H", "2i", 0.2867, 0.9657, 0.4619], ["H", "2i", 0.2772, 0.2575, -0.0057], ["H", "2i", 0.3096, 0.4087, 0.7714], ["H", "2i", 0.3084, 0.0845, 0.6807], ["H", "2i", 0.3569, 0.6662, 0.8917], ["H", "2i", 0.4855, 0.9635, 0.7903], ["O", "2i", 0.067, 0.8474, 0.2248], ["O", "2i", 0.4031, 0.771, 0.1438], ["N", "2i", 0.1907, 0.5449, 0.2129], ["N", "2i", 0.2385, 0.4006, 0.4776], ["N", "2i", 0.3222, 0.8235, 0.6799], ["S", "2i", 0.1581, 0.2181, 0.2768], ["S", "2i", 0.231, 0.7275, 0.2452]], "relaxed_in": "r²SCAN+rVV10", "starting_structure": "a measured one from the Crystallography Open Database"}, "ground_state": {"method": "r²SCAN+rVV10", "program": "dft", "energy_above_hull_meV_per_atom": 252, "magnetic_order": "none"}, "notes_on_the_results": {"notes": ["By Löwdin's projections, N1's p orbital along the axis of Vzz holds 1.15 electrons, and the two across it 1.51 each on average; N2's p orbital along the axis of Vzz holds 1.59 electrons, and the two across it 1.21 each on average; N3's p orbital along the axis of Vzz holds 1.41 electrons, and the two across it 1.20 each on average. These counts move charge from anions to cations, so they compare only between sites with like neighbours, and to about 0.03 electron. In our tests such counts followed large changes of a gradient, but not always those of about 10%.", "Where the asymmetry is near 1, Vzz's sign and axis say little.", "The remaining notes are on the crystal's structure and ground state.", "Its volume ends 6% smaller than in the measured structure from which it began. The calculation leaves out thermal and zero-point expansion."]}, "run_times": {"this_property": ["r²SCAN+rVV10 single point with electric field gradients (48 atoms, 96 k-points): 21 s on 16 vCPUs (AMD EPYC).", "r²SCAN+rVV10 single point (48 atoms, 96 k-points): 30 s on 16 vCPUs (AMD EPYC).", "Together these used 14 vCPU-minutes."]}}